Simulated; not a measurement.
{"formula": "Zr3Mn7Fe2", "space_group": "R-3m", "property": "magnetic ground state among collinear orders", "method": {"name": "r²SCAN", "program": "dft", "known_error": "On metals of V to Ni other than oxides and halides in our tests, it told rightly whether a magnet has a net moment or is an antiferromagnet in 82 of 96, made strong magnets' net moments 14% too large on average, and gave moments to 13 of 22 that have no magnetic order. Its competing phases and elements may have used any of our builds. Put on one zero, their energies agreed within 0.13 meV per atom in nine of ten, but about one magnetic run in fifty ended in another state."}, "notes": ["The moments are spins alone, and a site's is that within a sphere whose radius is about 0.4 of its atom's shortest bond.", "A label such as Zr1 counts that element's sites, in the structure's order.", "Moments that are too large can reverse the polarisation's sign, as they do in iron.", "r²SCAN puts the magnetic metals Cr, Fe and Co too low in energy beside many of their compounds, so one that has been made can seem unstable, most of all where that element is among its competing phases.", "In our tests r²SCAN made most magnetic metals' net moments too large, a few by over half. A weak moment can be several times too large, and even a large one may not be real.", "r²SCAN's large moments on Mn made several metals' volumes over 5% too large in our tests."], "caution": "Some of these results are doubtful; see the notes after them.", "values": {"magnetic_order": "ferrimagnetic", "kind_of_order_is_decided_in_this_method": true, "net_moment_μB_per_formula_unit": 9.63, "magnetisation_T": 0.61, "site_moments_μB": {"Zr1": -0.41, "Zr2": -0.52, "Mn1": 3.11, "Mn2": [2.92, -3.2], "Fe": 1.92}, "spin_polarisation_at_fermi_level_percent": -12, "list_of_orders": [{"order": "the ground state's order (spins opposed in 1/3 of the Fe–Mn2 pairs at 2.46 Å and 1/3 of the Mn1–Mn2 pairs at 2.60 Å)", "energy_meV_per_magnetic_atom": -90}, {"order": "spins opposed in 1/3 of the Fe–Mn2 pairs at 2.46 Å and 2/3 of the Mn1–Mn2 pairs at 2.60 Å", "energy_meV_per_magnetic_atom": -85}, {"order": "spins opposed in 2/3 of the Fe–Mn2 pairs at 2.46 Å and 2/3 of the Mn1–Mn2 pairs at 2.60 Å", "energy_meV_per_magnetic_atom": -55}, {"order": "parallel spins on Mn1, Mn2 and Fe with Zr1 and Zr2 opposed (2.5 μB on Fe)", "energy_meV_per_magnetic_atom": 0}, {"order": "spins opposed in all of the Fe–Mn2 pairs at 2.46 Å and all of the Mn1–Mn2 pairs at 2.60 Å", "energy_meV_per_magnetic_atom": 36}, {"order": "Fe opposed to Mn (spins opposed in all of the Fe–Mn2 pairs at 2.46 Å and none of the Mn1–Mn2 pairs at 2.60 Å)", "energy_meV_per_magnetic_atom": 54}]}, "structure": {"cell": {"a": 5.072, "c": 24.721}, "sites": [["Zr", "3a", 0, 0, 0], ["Zr", "6c", 0, 0, 0.1431], ["Mn", "3b", 0, 0, 0.5], ["Mn", "18h", 0.1652, 0.8348, 0.2534], ["Fe", "6c", 0, 0, 0.3338]], "relaxed_in": "r²SCAN", "starting_structure": "a calculated one from the Alexandria database"}, "ground_state": {"method": "r²SCAN", "program": "dft", "energy_above_hull_meV_per_atom": 115}, "notes_on_the_results": {"notes": ["By their coarse meshes of k-points, the list's energies can be several meV off.", "The polarisation is averaged over about 0.1 eV, and is negative since it favours the minority spin.", "Spins are opposed in 1/3 of the Fe–Mn2 pairs at 2.46 Å and in 2/3 of the Mn2–Mn2 pairs at 2.51 Å.", "This is the lowest state found from 61 collinear starts. The list's distances and energies, per Mn or Fe atom, are from rougher runs with fewer k-points, on one structure close to the final one. With the two compared states relaxed and with the full k-points, this state lies 90 meV per Mn or Fe atom below the state whose large Mn and Fe spins are parallel. The list leaves out further states, from −38 up.", "By our own fit to the orders' energies, the couplings compete. So a non-collinear order, which this search leaves out, may be lower.", "In its magnetic order, a distortion strains the crystal by up to 2.9% and shifts atoms by up to 0.07 Å, which is averaged out in the structure that is given."]}}